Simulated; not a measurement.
{"formula": "Cu2HgGeSeS3", "space_group": "Cm", "property": "point defect", "of": {"defect": "Hg vacancy"}, "method": {"name": "DD-RSH-CAM supercell at one k-point, with the atoms held where r²SCAN left them after a search in PBEsol, and corrected for its size", "program": "VASP 6.6.1, with our DFT code for the band gap and the permittivities, and pydefect 0.10.1 for the correction"}, "notes": ["Charges from +2 to −2 were calculated, in a supercell of 48 atoms whose images lie 10.3 Å apart. There, at one mean-value k-point, away from Γ, VASP relaxed 26 defect structures with PBEsol, and then, with r²SCAN, the best at each charge that the defect held. A relaxation stops, often at its first step in the second functional, once it is predicted to gain under 4 meV more in the first or 8 meV in the second, and that gain is counted. One that runs out of steps may have up to 50 meV left. The size correction (after Kumagai and Oba) uses a static permittivity of 12.9 to 16.3 by axis, from our DFT code's perturbation theory with r²SCAN. That functional gives this crystal a direct gap of only 0.24 eV, so the permittivity is a rough one, from a coarse k-mesh that avoids the points of high symmetry.", "At a charge of 0 or above, the vacancy's holes can bond the anions around it in many ways. So further starting structures brought those anions together, or moved one towards the empty site. The most promising new structures, if any, were also relaxed in r²SCAN, and count where it finds them clearly lower. A still lower one isn't ruled out.", "The remaining notes are on the crystal's structure and ground state.", "r²SCAN puts Cu's and Ag's filled d levels too high, so such a compound's gap is typically 0.6 to 1.1 eV too narrow, and can close."], "caution": "Some of these results are doubtful; see the notes after them.", "structure": {"cell": {"a": 7.894, "b": 7.877, "c": 6.596, "beta": 126.21}, "sites": [["Cu", "4b", 0, 0.2351, 0], ["Hg", "2a", 0.4911, 0, 0.4839], ["Ge", "2a", 0.9815, 0, 0.4806], ["Se", "2a", 0.3548, 0, 0.7649], ["S", "2a", 0.8938, 0, 0.7505], ["S", "4b", 0.3546, 0.2751, 0.2156]], "relaxed_in": "r²SCAN", "starting_structure": "a calculated one from the Open Quantum Materials Database"}, "values": {"host_band_gap_eV": 1.26, "stable_charges": [0, -1, -2], "transition_levels": [{"charges": "0/-1", "above_valence_band_eV": null, "below_conduction_band_eV": null}, {"charges": "-1/-2", "above_valence_band_eV": null, "below_conduction_band_eV": null}]}, "ground_state": {"method": "r²SCAN", "program": "our DFT code", "energy_above_hull_meV_per_atom": 24, "magnetic_order": "none"}, "notes_on_the_results": {"notes": ["Those differ slightly, which adds to the error of any difference between the runs, and can by itself fail a check.", "VASP then ran DD-RSH-CAM on three of the defect's structures and on the perfect cell, with the atoms held. Those are the states that were stable in r²SCAN or might become so, and the hybrid hasn't tested any other charge. The valence-band top is the perfect cell's highest level, moved by r²SCAN's step from its k-point to the true top, and the gap of 1.3 eV is DD-RSH-CAM's by our DFT code. These values leave out spin–orbit coupling, which hardly changes the ground state's gap. DD-RSH-CAM's share of exact exchange falls from 100% at short range to 8% at long range, which is the inverse of the crystal's electronic permittivity, and is half way between at 0.4 Å. In our tests DD-RSH-CAM gives Cu₂O its measured gap, but makes those of CuCl, CuBr and CuI 0.5 to 0.8 eV too wide.", "A carrier is widely spread in the hybrid. In so small a cell its exchange with itself and the size correction then make its level too deep, so that isn't settled. In our tests such acceptors came out 0.15 to 0.35 eV deeper than measured.", "As the Fermi level rises through the gap, the defect's charge goes from 0 to −1, then −2. (0/−1) isn't settled, and came out 0.22 eV above the valence-band top and 1.03 eV below the conduction-band bottom. (−1/−2) isn't settled, and came out 0.43 eV above the valence-band top and 0.83 eV below the conduction-band bottom. No positive state was found to be stable in the gap.", "Counting from the valence-band top, the study from r²SCAN's energies, in HSE06's gap of 0.9 eV, has (0/−1) at 0.14 eV; (−1/−2) shallow, about 0.17 eV from the valence-band top by a hydrogen-like model. That puts (0/−1) 0.80 eV below HSE06's conduction-band bottom.", "At a charge of −2, its 3 nearest S (at first 2.57 to 2.60 Å away) move about 0.15 Å inwards, and its nearest Se (at first 2.64 Å away) moves about 0.3 Å inwards. At a charge of −1, with one unpaired electron, its 3 nearest S (at first 2.57 to 2.60 Å away) move about 0.15 Å inwards, and its nearest Se (at first 2.64 Å away) moves about 0.25 Å inwards. At a charge of 0, its 3 nearest S (at first 2.57 to 2.60 Å away) move by 0.2 to 0.6 Å inwards, and its nearest Se (at first 2.64 Å away) moves about 0.7 Å inwards, and one S and one Se have formed a bond of 2.34 Å.", "At a charge of −1 a carrier has a wide orbital, which in so small a cell gains up to 0.16 eV too much by exchange with itself, so it may be bound that much less."], "on_the_method": {"known_error": "This sort of defect wasn't checked systematically, but donors' levels deeper than 0.1 eV were 0.4 eV from measured ones on average, and anion vacancies' 0.2 eV."}}, "run_times": {"this_property": ["Our DFT code, r²SCAN DFPT permittivity and Born charges with their ground state (8 atoms, 245 k-points, 11×11×11 k-mesh for the density and further k-points of its own for the field's response): 2.0 min on 16 vCPUs (AMD EPYC).", "Our DFT code, RPA@r²SCAN dielectric matrix at one q-point with its ground state (8 atoms, 4 k-points, 690 empty bands, 150 eV screening cutoff): 17 s on 16 vCPUs (AMD EPYC).", "Our DFT code, DD-RSH-CAM single point (8 atoms, 100 k-points): 81 s on 16 vCPUs (AMD EPYC).", "Our DFT code, DD-RSH-CAM's screened stand-in single point with band energies (8 atoms, 100 k-points, bands at 3 k-points): 2.0 min on 16 vCPUs (AMD EPYC).", "Our DFT code, r²SCAN single point (8 atoms, 60 k-points): 10 s on 4 vCPUs (AMD EPYC).", "Our DFT code, HSE06 single point with band energies, 2 runs (8 atoms, 100 k-points): 84 s (bands at 3 k-points) and 1.8 min (bands at 5 k-points) on 16 vCPUs (AMD EPYC).", "Our DFT code, HSE06 single point (8 atoms, 100 k-points): 56 s on 16 vCPUs (AMD EPYC).", "Our DFT code, r²SCAN single point with band energies (8 atoms, 128 k-points, bands at 4 k-points): 15 s on 4 vCPUs (AMD EPYC).", "Our DFT code, r²SCAN DFPT permittivity and Born charges with their ground state (8 atoms, 60 k-points): 2.8 min on 16 vCPUs (AMD EPYC).", "Our DFT code, r²SCAN DFPT Γ-point phonons with their ground state (8 atoms, 60 k-points): 13 min on 16 vCPUs (AMD EPYC).", "pydefect, finite-size charge corrections, 19 runs: 2 to 3 s each on 4 vCPUs, summing to 41 s.", "Its runs, timed or not, include those on the perfect crystal, and the semilocal search for the defect's structures."]}}